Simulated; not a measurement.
{"formula": "SrMn3(CO3)4", "space_group": "R32", "property": "orbital make-up of the electronic states", "method": {"name": "r²SCAN+U (U = 1.7 eV on Mn), with Löwdin's projections of the states", "program": "our DFT code", "known_error": "In our tests on eleven compounds of Cr to Ni, VASP's U, which acts on other orbitals than our DFT code's, gave the d states 1 to 9 points more of the valence edge, in one made the lowest empty state another band's, and moved the d states' centre up by up to 0.4 eV and the anion's p down by up to 0.6 in the five where those were compared, while another choice of orbitals often changes a share by 10 to 60% of itself."}, "notes": ["Our DFT code projects the states on free atoms' orbitals, made orthogonal by Löwdin's method, and our own script averages over energy, so counts and shares are approximate.", "A shell's centre is the mean energy of the middle 80% of its filled states, over all its element's atoms, and its marks are the means around their 10% and 90% points. Its count includes its share of the bonds, so a formally empty shell has one too.", "What a shell has below the lowest energy that is counted, as in the 2s bands of N, O and F, is left out, so its count can be short.", "Energies are from the valence-band top, and states are counted down to −12 eV. A shell may have gaps between its marks, so its centre is a mean and needn't be a level. Weight in a distant band can pull a mark far out, and the centre too.", "The U lowers the filled states of the shell that it acts on and raises the empty ones, so these figures depend on its size.", "The shares of the highest filled and the lowest empty state are means over any states that are degenerate with them. Those within 0.3 eV can differ, since a flatter band nearby can outweigh that state.", "The rest of the states lies in shells that aren't named, such as most elements' outer s, or in no orbital, as between the atoms. Most metals' empty p shells aren't projected on, so their neighbours' counts and shares take in part of that weight.", "The empty d shell of Sr is projected on for the shares, and not for the counts.", "The d shell of Sr is wide enough to take in part of the neighbours' states, so its weight in the filled states can be too high.", "The remaining notes are on the crystal's structure and ground state.", "In our tests on oxides of divalent Mn or Ni, the gap in r²SCAN with a U was mostly too narrow, by up to 1.8 eV.", "r²SCAN+U can choose the wrong magnetic order, or give one to a crystal that really has none."], "structure": {"cell": {"a": 9.816, "c": 8.2}, "sites": [["Sr", "3a", 0, 0, 0], ["Mn", "9d", 0.5389, 0, 0], ["C", "3b", 0, 0, 0.5], ["C", "9e", 0.4577, 0, 0.5], ["O", "9e", 0.5896, 0, 0.5], ["O", "9e", 0.8688, 0, 0.5], ["O", "18f", 0.0043, 0.207, 0.1828]], "relaxed_in": "r²SCAN+U (U = 1.7 eV on Mn)", "starting_structure": "a calculated one from the Alexandria database"}, "values": {"filled_shells": {"Mn 3d": {"electrons_per_atom": 5.2, "centre_eV": -2.29, "lower_mark_eV": -4.9, "upper_mark_eV": -0.4}, "C 2p": {"electrons_per_atom": 1.4, "centre_eV": -7.25, "lower_mark_eV": -8.0, "upper_mark_eV": -5.8}, "O 2p": {"electrons_per_atom": 4.9, "centre_eV": -4.43, "lower_mark_eV": -8.5, "upper_mark_eV": -1.6}}, "shares_within_0.3_eV_of_the_valence_band_top_percent": {"O 2p": 49, "Mn 3d": 47, "C 2p": 1, "the rest": 3}, "shares_within_0.3_eV_of_the_conduction_band_bottom_percent": {"Mn 3d": 34, "C 2p": 33, "O 2p": 16, "Sr 4d": 2, "the rest": 14}, "shares_of_the_highest_filled_state_percent": {"O 2p": 56, "Mn 3d": 41, "C 2p": 2, "the rest": 1}, "shares_of_the_lowest_empty_state_percent": {"C 2p": 34, "Mn 3d": 30, "O 2p": 14, "Sr 4d": 4, "the rest": 19}}, "ground_state": {"method": "r²SCAN+U", "program": "our DFT code", "energy_above_hull_meV_per_atom": 20, "magnetic_order": "antiferromagnetic"}, "run_times": {"this_property": ["Our DFT code, r²SCAN+U single point with density of states, 2 runs (40 atoms, 60 k-points, 480-point k-mesh for the density of states, spin-polarised): 4.2 to 4.6 min each on 16 vCPUs (AMD EPYC).", "Of these, the runs added for the analysis of the shells (methods run: r²SCAN+U) used 67 vCPU-minutes.", "Of these, the runs added for the analysis of the band edges (methods run: r²SCAN+U) used 74 vCPU-minutes.", "A calculation may also rest on runs that weren't added for it."]}}